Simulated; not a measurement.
{"formula": "CaCu2Sb2", "space_group": "I4/mmm", "property": "orbital make-up of the electronic states", "method": {"name": "r²SCAN, with Löwdin's projections of the states", "program": "our DFT code", "known_error": "In our tests on 61 crystals, our DFT code and VASP agreed within 0.05 eV on a centre and 1 point on a share nine times in ten, but another choice of orbitals often changes a share by 10 to 60% of itself, and typically moves a centre by 0.1 eV, or by 0.3 for an early metal's d and 0.7 for a metal's p."}, "notes": ["Our DFT code projects the states on free atoms' orbitals, made orthogonal by Löwdin's method, and our own script averages over energy, so counts and shares are approximate.", "A shell's centre is the mean energy of the middle 80% of its filled states, over all its element's atoms, and its marks are the means around their 10% and 90% points. Its count includes its share of the bonds, so a formally empty shell has one too.", "Energies are from the Fermi level, and states are counted down to −12 eV, or −17 for Sb 5s and Sb 5p. A shell may have gaps between its marks, so its centre is a mean and needn't be a level. Weight in a distant band can pull a mark far out, and the centre too.", "Densities of states are of both spins, and are converged to about 5%, except beside narrow peaks and in dips. Those at the Fermi level are averaged over about 0.1 eV, so beside a steep edge they take in its tail.", "The rest of the states lies in shells that aren't named, such as most elements' outer s, or in no orbital, as between the atoms. Most metals' empty p shells aren't projected on, so their neighbours' counts and shares take in part of that weight.", "The empty d shell of Ca is projected on for the shares, and not for the counts.", "The d shell of Ca is wide enough to take in part of the neighbours' states, so its weight at the Fermi level can be too high.", "These states are calculated without spin–orbit coupling, which would split Sb 5p."], "caution": "The crystal's structure or ground state is in some doubt; see the notes after the results.", "structure": {"cell": {"a": 4.345, "c": 11.646}, "sites": [["Ca", "2a", 0, 0, 0], ["Cu", "4d", 0, 0.5, 0.25], ["Sb", "4e", 0, 0, 0.3725]], "relaxed_in": "r²SCAN", "starting_structure": "a calculated one from the Open Quantum Materials Database"}, "values": {"filled_shells": {"Cu 3d": {"electrons_per_atom": 9.8, "centre_eV": -3.46, "lower_mark_eV": -4.4, "upper_mark_eV": -2.3}, "Sb 5s": {"electrons_per_atom": 1.7, "centre_eV": -10.1, "lower_mark_eV": -11.5, "upper_mark_eV": -4.4}, "Sb 5p": {"electrons_per_atom": 4.2, "centre_eV": -3.63, "lower_mark_eV": -6.0, "upper_mark_eV": -0.9}}, "states_at_the_fermi_level_per_eV_per_atom": 0.42, "mean_states_per_eV_per_atom_in_ranges_from_the_fermi_level": {"−1.5 to 0 eV": 0.33, "−0.3 to 0 eV": 0.36, "0 to 0.3 eV": 0.39, "0 to 1.5 eV": 0.28}, "shares_at_the_fermi_level_percent": {"Sb 5p": 53, "Ca 3d": 16, "Cu 3d": 11, "Sb 5s": 7, "the rest": 13}, "states_at_the_fermi_level_per_eV_per_atom_of_its_element": {"Ca 3d": 0.35, "Cu 3d": 0.11, "Sb 5s": 0.069, "Sb 5p": 0.56}}, "ground_state": {"method": "r²SCAN", "program": "our DFT code", "energy_above_hull_meV_per_atom": 103, "magnetic_order": "none"}, "notes_on_the_results": {"notes": ["Within 1.5 eV of the Fermi level the density of states, per eV and atom and averaged over about 0.1 eV, is highest (0.55) at the lower end of that range. Within 1.5 eV of the Fermi level it is lowest (0.19) at +1.15 eV.", "The remaining notes are on the crystal's structure and ground state.", "Another structure of this formula, one built by analogy with a form of SrCu₂Sb₂, in space group P4/nmm, lies 59 meV per atom below the crystal."]}, "run_times": {"this_property": ["Our DFT code, r²SCAN single point with density of states, 2 runs (5 atoms, 9×9×9 k-mesh, 16×16×16 k-mesh for the density of states): 37 to 48 s each on 4 vCPUs (Intel Xeon).", "Of these, the runs added for the analysis of the shells (methods run: r²SCAN) used 2.5 vCPU-minutes.", "Of these, the runs added for the analysis of the Fermi level (methods run: r²SCAN) used 3.2 vCPU-minutes.", "A calculation may also rest on runs that weren't added for it."]}}